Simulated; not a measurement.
{"formula": "Y5Ru2Te2", "space_group": "Cmce", "property": "relaxed structure and formation energy", "method": {"name": "r²SCAN+rVV10", "program": "dft"}, "notes": ["A learned potential took the relaxation's first steps, and DFT finished it. No distortion of lower symmetry was looked for, except any that an order of spins or orbitals brings, so the crystal may be unstable against one.", "The values with spin–orbit coupling rest on a further run, with no atom moved. All the others leave it out.", "The hull is built from a list of measured and predicted phases of these elements, in the same method. Most of those were relaxed by a learned potential and then loosely by DFT, which in a few left the potential's cell as it was.", "In our tests the cohesive energies of 22 transition metals missed by 0.4 eV per atom on average, and a compound carries its elements' errors in proportion.", "The states at the Fermi level are averaged over about 0.1 eV.", "A label such as Y1 counts that element's sites, in the structure's order.", "The formation energy is relative to hcp Y (ferromagnetic in r²SCAN+rVV10, unlike the real metal; the moments lower that metal by about 40 meV per Y atom), hcp Ru and trigonal Te."], "caution": "Some of these results are doubtful; see the notes after them.", "structure": {"cell": {"a": 15.705, "b": 7.731, "c": 7.66}, "sites": [["Y", "4a", 0, 0, 0], ["Y", "16g", 0.1191, 0.1712, 0.3311], ["Ru", "8f", 0, 0.1213, 0.6165], ["Te", "8d", 0.2114, 0, 0]], "relaxed_in": "r²SCAN+rVV10", "before_relaxation": {"source": "a calculated one from the Alexandria database", "space_group": "Cmce", "cell": {"a": 15.767, "b": 7.777, "c": 7.714}, "sites": [["Y", "4a", 0, 0, 0], ["Y", "16g", 0.1176, 0.1646, 0.3381], ["Ru", "8f", 0, 0.1334, 0.6305], ["Te", "8d", 0.2111, 0, 0]]}}, "values": {"formation_energy_eV_per_atom": -0.879, "energy_above_hull_meV_per_atom": 20, "cohesive_energy_eV_per_atom": 5.34, "band_gap_eV": 0.0, "states_at_fermi_level_per_eV_per_atom": 0.41, "unenhanced_sommerfeld_coefficient_mJ_per_K2_per_mol_of_atoms": 0.97, "density_g_per_cm3": 6.44, "volume_Å3_per_atom": 25.83, "magnetic_order": "none", "formation_energy_with_spin_orbit_eV_per_atom": -0.875, "band_gap_with_spin_orbit_eV": 0.0, "states_at_fermi_level_with_spin_orbit_per_eV_per_atom": 0.41, "dimensions_of_bonding": 3, "is_polar": false, "nearest_neighbours_Å": {"Ru–Ru": 2.59, "Y–Ru": 2.9, "Y–Te": 3.2}, "neighbours": {"Y1": "4 Ru (2 at 3.06 and 2 at 3.08 Å), 2 Te at 3.32 Å and 8 Y (4 at 3.41 and 4 at 3.42 Å)", "Y2": "3 Ru (1 at 2.90 and 2 at 2.96 Å), 3 Te (1 at 3.20, 1 at 3.21 and 1 at 3.24 Å) and 2 Y at 3.41 and 3.42 Å", "Ru": "1 Ru at 2.59 Å and 8 Y at 2.90 to 3.08 Å", "Te": "7 Y at 3.20 to 3.32 Å"}, "lowest_mixture_of_other_formulas": [{"formula": "Y6RuTe5", "space_group": "C2/m", "share_of_atoms": 0.485, "formation_energy_eV_per_atom": -1.413, "structure_is_by_analogy": true}, {"formula": "Y3Ru2", "space_group": "I4/mmm", "share_of_atoms": 0.404, "formation_energy_eV_per_atom": -0.315, "structure_is_by_analogy": true}, {"formula": "Y7Ru2Te2", "space_group": "Imm2", "share_of_atoms": 0.111, "formation_energy_eV_per_atom": -0.781, "structure_is_from": "OQMD"}], "energy_above_that_mixture_meV_per_atom": 20}, "notes_on_the_results": {"notes": ["Through its 2 Te, Y1 shares corners with 12 Y (Y–Te–Y 63 to 145°). Through its 3 Te, Y2 shares edges with 2 Y, and corners with 14 Y (Y–Te–Y 63 to 149°). That count leaves out Ru.", "Learned potentials relaxed some other structures of this formula and put them higher, and DFT didn't calculate them, so one may still be lower.", "No lower state came from starting with parallel spins."], "on_the_method": {"known_error": "On compounds with a large volume per atom in our tests, it missed measured formation enthalpies by 0.06 eV per atom and volumes by 1.7% on average. Its competing phases and elements may have used any of our builds. Put on one zero, their energies agreed within 0.13 meV per atom in nine of ten, but about one magnetic run in fifty ended in another state."}}, "run_times": {"relaxation_and_ground_state": ["The learned potential PET-MAD, first guess at the structure, which DFT may not use (18 atoms): 17 s on 4 vCPUs (AMD EPYC).", "r²SCAN+rVV10 single point (18 atoms, 3×3×3 k-mesh, spin-polarised): 34 s on 4 vCPUs (Intel Xeon).", "r²SCAN+rVV10 single point, 4 runs (18 atoms): from 8 s (90 k-points, light settings) to 18 s (90 k-points, spin-polarised, light settings) on 16 vCPUs, summing to 60 s.", "r²SCAN+rVV10 relaxation (18 atoms, 90 k-points, 9 steps): 25 s on 16 vCPUs (AMD EPYC).", "r²SCAN+rVV10 single point with band energies (18 atoms, 90 k-points, bands at 95 k-points): 23 s on 16 vCPUs (Intel Xeon).", "r²SCAN+rVV10 single point with density of states (18 atoms, 48 k-points, 384-point k-mesh for the density of states): 13 s on 16 vCPUs (AMD EPYC).", "r²SCAN+rVV10+SOC single point with density of states (18 atoms, 48 k-points, 384-point k-mesh for the density of states): 59 s on 16 vCPUs (AMD EPYC).", "Together these used 51 vCPU-minutes."]}}